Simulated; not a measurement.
{"formula": "Pd3Cu6Au", "space_group": "P2_1/m", "property": "Mössbauer parameters", "of": {"nucleus": "197Au"}, "method": {"name": "r²SCAN", "program": "dft", "known_error": "Those of linear gold(I) were 11 to 38% too small, and those of square-planar gold(III) up to 1.9 mm/s off, most of all where the measured one is near zero."}, "notes": ["Spin–orbit coupling is left out, which can move the gradients at and beside Au. In our tests it moved some heavy elements' by next to nothing, and Bi's in Bi₂Se₃ by over half."], "structure": {"cell": {"a": 7.943, "b": 3.905, "c": 8.532, "beta": 95.32}, "sites": [["Pd", "2e", 0.0524, 0.25, 0.399], ["Pd", "2e", 0.2511, 0.25, 0.9906], ["Pd", "2e", 0.8478, 0.25, 0.8043], ["Cu", "2e", 0.1452, 0.25, 0.7006], ["Cu", "2e", 0.3516, 0.25, 0.2907], ["Cu", "2e", 0.5497, 0.25, 0.9079], ["Cu", "2e", 0.6539, 0.25, 0.1988], ["Cu", "2e", 0.7544, 0.25, 0.4987], ["Cu", "2e", 0.9494, 0.25, 0.1023], ["Au", "2e", 0.4459, 0.25, 0.6082]], "relaxed_in": "r²SCAN", "starting_structure": "a calculated one from the Alexandria database"}, "values": {"sites": {"Au": {"isomer_shift_mm_per_s": null, "quadrupole_splitting_mm_per_s": 0.35, "Vzz_1e21_V_per_m2": 3.31, "asymmetry": 0.2, "Vzz_axis": "at 59° to its shortest bond (to Cu)"}}}, "ground_state": {"method": "r²SCAN", "program": "dft", "energy_above_hull_meV_per_atom": 23, "magnetic_order": "none"}, "notes_on_the_results": {"notes": ["The parameters are for atoms at rest. Velocities are for the γ ray of 77.3 keV. The splitting has the sign of eQVzz, for the ground level's tabulated quadrupole moment Q of +547 mb (Stone, IAEA, INDC(NDS)-0833, 2021).", "At Au the isomer shift comes out as +1.96 mm/s.", "By Löwdin's projections in the DFT code, Au's d orbitals hold 9.75 electrons, and dxy + dx²−y² − (dxz + dyz)/2 − dz² is −0.01, with z along the axis of Vzz. These counts move charge from anions to cations, so they compare only between sites with like neighbours, and to about 0.03 electron. A positive imbalance makes Vzz more positive, but uneven p orbitals, which aren't counted, often outweigh it.", "The isomer shift is against a source in Pt, from the density at the nucleus by a straight line that is fitted to the measured shifts of 12 sites. It misses those by nearly a fifth of their range, so the shift isn't given as a value."]}, "run_times": {"this_property": ["r²SCAN single point with electric field gradients (20 atoms, 720 k-points): 2.1 min on 16 vCPUs (Intel Xeon).", "r²SCAN single point with electric field gradients on a coarser k-mesh as a check (20 atoms, 336 k-points): 35 s on 16 vCPUs (Intel Xeon).", "r²SCAN single point (20 atoms, 336 k-points): 92 s on 16 vCPUs (Intel Xeon).", "Together these used 68 vCPU-minutes."]}}